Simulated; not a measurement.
{"formula": "PuCoC2", "space_group": "Amm2", "property": "orbital make-up of the electronic states", "method": {"name": "r²SCAN, with Löwdin's projections of the states", "program": "our DFT code", "known_error": "In our tests on 61 crystals, our DFT code and VASP agreed within 0.05 eV on a centre and 1 point on a share nine times in ten, but another choice of orbitals often changes a share by 10 to 60% of itself, and typically moves a centre by 0.1 eV, or by 0.3 for an early metal's d and 0.7 for a metal's p."}, "notes": ["Our DFT code projects the states on free atoms' orbitals, made orthogonal by Löwdin's method, and our own script averages over energy, so counts and shares are approximate.", "A shell's centre is the mean energy of the middle 80% of its filled states, over all its element's atoms, and its marks are the means around their 10% and 90% points. Its count includes its share of the bonds, so a formally empty shell has one too.", "Energies are from the Fermi level, and states are counted down to −12 eV, or −17 for Pu 6d and C 2p. A shell may have gaps between its marks, so its centre is a mean and needn't be a level. Weight in a distant band can pull a mark far out, and the centre too.", "In reality the 5f states of Pu are much changed by spin–orbit coupling and by correlation, which are left out, so their figures are only a rough guide.", "Densities of states are of both spins, and are converged to about 5%, except beside narrow peaks and in dips. Those at the Fermi level are averaged over about 0.1 eV, so beside a steep edge they take in its tail.", "The rest of the states lies in shells that aren't named, such as most elements' outer s, or in no orbital, as between the atoms. Most metals' empty p shells aren't projected on, so their neighbours' counts and shares take in part of that weight.", "The d shell of Pu is wide enough to take in part of the neighbours' states, so its weight in the filled states and at the Fermi level can be too high.", "The remaining notes are on the crystal's structure and ground state.", "The crystal lies 6 meV per atom above another structure of this formula, one built by analogy with a form of CeCoC₂, in space group Cc.", "A real form can lie above another if it is made at high pressure or temperature. DFT can also misrank two forms, as r²SCAN puts rutile above anatase, and hcp Co above bcc.", "r²SCAN puts the magnetic metals Cr, Fe and Co too low in energy beside many of their compounds, so one that has been made can seem unstable, most of all where that element is among its competing phases.", "A partly filled 5f shell has several states in r²SCAN, and a calculation can end in one that is up to 0.1 eV per atom above the lowest, with another gap and another ranking of the magnetic orders. In our tests, r²SCAN's volumes for metals with moments on plutonium ran from 6% too small to 10% too large.", "The ground state's moments on plutonium are the spins alone, without the orbital moments that spin–orbit coupling brings. The real moments on plutonium, and their order, may be quite different, and in many such metals they vanish.", "DFT can miss strong correlation in the 5f bands of plutonium, so the real states at the Fermi level may be quite different.", "r²SCAN can give a metal moments that are too large, or that the real one lacks, and can choose the wrong order."], "caution": "The crystal's structure or ground state is in some doubt; see the notes after the results.", "structure": {"cell": {"a": 3.672, "b": 4.561, "c": 5.873}, "sites": [["Pu", "2a", 0, 0, 0], ["Co", "2b", 0.5, 0, 0.3854], ["C", "4e", 0.5, 0.1534, 0.6937]], "relaxed_in": "r²SCAN", "starting_structure": "a calculated one from the Materials Project"}, "values": {"filled_shells": {"Pu 6d": {"electrons_per_atom": 2.2, "centre_eV": -4.18, "lower_mark_eV": -11.3, "upper_mark_eV": -0.9}, "Pu 5f": {"electrons_per_atom": 5.3, "centre_eV": -1.05, "lower_mark_eV": -2.5, "upper_mark_eV": -0.3}, "Co 3d": {"electrons_per_atom": 7.7, "centre_eV": -1.96, "lower_mark_eV": -4.8, "upper_mark_eV": -0.7}, "C 2p": {"electrons_per_atom": 3.1, "centre_eV": -5.02, "lower_mark_eV": -9.8, "upper_mark_eV": -1.7}}, "states_at_the_fermi_level_per_eV_per_atom": 0.32, "mean_states_per_eV_per_atom_in_ranges_from_the_fermi_level": {"−1.5 to 0 eV": 1.37, "−0.3 to 0 eV": 0.78, "0 to 0.3 eV": 0.34, "0 to 1.5 eV": 0.64}, "shares_at_the_fermi_level_percent": {"Pu 5f": 64, "Co 3d": 17, "Pu 6d": 10, "C 2p": 6, "the rest": 2}, "states_at_the_fermi_level_per_eV_per_atom_of_its_element": {"Pu 6d": 0.13, "Pu 5f": 0.82, "Co 3d": 0.22, "C 2p": 0.04}}, "ground_state": {"method": "r²SCAN", "program": "our DFT code", "energy_above_hull_meV_per_atom": 6, "magnetic_order": "antiferromagnetic"}, "notes_on_the_results": {"notes": ["Within 1.5 eV of the Fermi level the density of states, per eV and atom and averaged over about 0.1 eV, is highest (2.37) at −0.95 eV. It stays above half of that from −1.23 to −0.53 eV. Within 1.5 eV of the Fermi level it is lowest (0.27) at +0.05 eV.", "The remaining notes are on the crystal's structure and ground state.", "Spin–orbit coupling takes the ground state's density of states at the Fermi level from 0.32 to 0.70 per eV per atom. So large a change may come from a sharp peak, and is then unreliable."]}, "run_times": {"this_property": ["Our DFT code, r²SCAN single point with density of states (8 atoms, 500 k-points, 2,916-point k-mesh for the density of states, spin-polarised): 45 s on 16 vCPUs (AMD EPYC)."]}}